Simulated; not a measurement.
{"material": "amorphous SiO₂/largely crystalline HfO₂ with an oxide layer of 50% Bi and 50% Rb", "family": "dipole layers between amorphous silica and largely crystalline hafnia", "design": {"dopant": "Rb", "codopant": "Bi", "share": 50}, "added_cations_1e14_per_cm2": {"Bi": 3.63, "Rb": 3.63}, "method": "Learned potentials made this structure. NEP89 quenched the two films, and PET-MAD relaxed them, and then, with every mass set to 25 u, melted the middle of the stack at 5000 K, held it at 3200 K for 4.5 ps, cooled it to 1400 K in 9 ps and then to 100 K, and relaxed it. r²SCAN at 500 eV (PAW, Γ point, dipole correction) then relaxed it for up to 12 steps, towards 0.12 eV/Å. Atoms tagged 0 stayed where the potentials put them, and those tagged 2 moved as one body. The undoped stacks' and crystalline oxides' values were calculated beforehand in the DFT code, with the same PAW files. A threshold shift is the vacuum step of a blank, which is the same stack with a layer of HfO₂, less this stack's.", "check_against_measurements": "This method missed its check: for six elements, differences between mean shifts were 0.32 V off, where 0.25 was allowed and predicting no change gives 0.44. That supports a large change's direction, and not its size. The other quantities are unchecked. No measured shift was compared for Bi. No measured shift was compared for Rb.", "limits": "There is no silicon channel, gate metal or fixed charge, and the layer was put at the interface by hand. The potentials have no explicit long-range electrostatics. PET-MAD's energies favour large dipoles more than r²SCAN's do, so it probably exaggerates differences between layers. The slab's free faces can set its gap. The melt's height is fixed by an assumed volume for each oxide, which the added thickness mostly repeats.", "note": "This is one small glass. Its step scatters from glass to glass by 0.6 to 1.2 V, depending on the layer, so only the mean of many is a prediction. A state's shares are as the DFT code divides it among the atoms, and another division would give other shares.", "zero_of_the_shifts": "The blank only adds HfO₂ to HfO₂, which should shift nothing, yet its vacuum step lies 0.26 ± 0.05 V from that of the stack with no layer, for an unknown cause. So the zero of these shifts is unsure by about that much, and those from the blank were mostly more negative than the measured ones.", "threshold_shift_of_all_cells_V": {"mean": -1.422, "standard_error": 0.084, "cells": 125, "mean_from_the_stack_with_no_layer": -1.171}, "r2SCAN": {"vacuum_step_hafnia_less_silica_eV": 0.217, "slab_gap_eV": 3.772, "highest_filled_state_shares": {"Si": 0.0, "O": 0.84, "Hf": 0.04, "Rb": 0.0, "Bi": 0.12}, "lowest_empty_state_shares": {"Si": 0.31, "O": 0.68, "Hf": 0.0, "Rb": 0.01, "Bi": 0.0}, "threshold_shift_V": -1.484, "largest_force_left_eV_per_angstrom": 0.092, "dopants": {"Bi": {"effective_coordination_number": 3.51, "oxygen_bond_angstrom": 2.191, "share_of_its_oxygens_on_Si": 0.21, "share_of_its_oxygens_on_Hf": 0.79}, "Rb": {"effective_coordination_number": 5.2, "oxygen_bond_angstrom": 2.932, "share_of_its_oxygens_on_Si": 0.52, "share_of_its_oxygens_on_Hf": 0.57}}, "Si_O_Si_bridges": 43, "oxygens_on_one_Si": 9, "O_O_bonds": 0}, "structure_from_the_learned_potentials": {"cell_angstrom": [10.5, 10.5, 30.0], "elements": "Si O Si O O O O O O Si O O Si O O O Si O O O Si O O O Si O O O O O Si O Si Si Si Si Si Si O O O O O Si Si O O O Si O O Si O Si Si O O Si O Si O O O O Si O O O O O Si O O O O Hf O O O O Hf O O Hf O Hf Hf O O O O O Hf O Hf O Hf O Hf Hf Hf O Hf O Hf O Hf O Hf O O Hf O O Hf O Hf O O O O O O Hf Hf Hf Hf O O O O Hf O O O O O O O O O Hf O O Rb Bi O Bi O O Rb Rb O Bi O Bi O O O Rb", "tags": "1101011001111011100000001111101011110001110010010010100110011011100100011222211212221212111121121112121222112221121122111211122112222222111122121111111111111111", "positions_angstrom": [[4.199, 3.133, 16.088], [5.748, 1.479, 18.809], [9.562, 9.841, 6.696], [9.286, 7.824, 12.347], [8.583, 8.67, 6.088], [2.04, 4.223, 12.091], [1.619, 1.497, 12.324], [3.155, 3.699, 8.251], [9.185, 4.072, 5.991], [2.11, 5.73, 11.368], [1.919, 10.111, 10.394], [7.966, 10.231, 12.24], [7.91, 7.891, 9.82], [2.905, 9.26, 7.984], [2.776, 6.835, 12.321], [5.667, 3.018, 10.032], [3.191, 9.937, 9.404], [1.441, 1.63, 7.686], [7.373, 2.01, 6.17], [2.531, 6.176, 7.701], [7.741, 3.559, 6.622], [5.068, 5.57, 7.98], [2.299, 7.861, 5.76], [6.284, 1.317, 8.442], [1.512, 10.384, 11.938], [1.46, 2.804, 10.008], [9.009, 9.079, 10.096], [3.773, 2.341, 11.477], [5.77, 0.522, 11.028], [8.574, 0.166, 7.713], [5.44, 9.183, 11.253], [7.752, 3.458, 8.278], [2.57, 7.879, 13.568], [7.038, 2.49, 9.329], [4.733, 1.724, 10.354], [7.23, 1.119, 11.835], [7.122, 0.737, 7.186], [2.515, 6.272, 6.083], [0.587, 4.054, 7.706], [4.29, 9.012, 10.131], [6.794, 1.995, 13.041], [3.144, 5.553, 10.091], [2.121, 0.061, 5.782], [1.067, 1.28, 6.118], [9.496, 6.295, 11.63], [4.037, 5.784, 5.606], [10.129, 0.573, 5.783], [10.449, 10.175, 12.113], [3.575, 5.255, 8.535], [0.416, 9.106, 7.208], [5.25, 1.888, 16.218], [7.108, 8.424, 6.787], [0.568, 6.155, 11.078], [5.492, 5.781, 6.42], [1.964, 9.177, 6.657], [6.657, 8.24, 10.784], [5.184, 9.116, 12.76], [1.657, 3.068, 8.423], [7.347, 8.009, 8.346], [2.206, 2.749, 11.444], [8.578, 6.484, 10.241], [6.373, 9.893, 6.627], [1.175, 7.517, 14.324], [3.827, 0.942, 9.281], [9.195, 9.303, 11.691], [0.985, 2.749, 5.408], [1.237, 5.369, 5.535], [7.941, 1.865, 10.533], [6.233, 7.219, 6.154], [6.572, 4.59, 6.094], [0.334, 4.105, 6.106], [9.024, 5.171, 12.609], [9.325, 0.727, 19.033], [2.25, 8.31, 22.771], [0.487, 3.377, 24.586], [3.999, 7.197, 23.058], [5.745, 5.79, 22.572], [0.428, 1.775, 20.947], [9.835, 8.05, 16.653], [7.504, 0.57, 24.523], [5.9, 0.388, 20.472], [3.995, 3.381, 24.584], [0.494, 0.568, 24.529], [3.993, 1.946, 23.06], [7.949, 2.824, 15.708], [0.499, 7.194, 23.064], [9.247, 6.267, 20.322], [7.491, 3.38, 24.582], [1.732, 5.43, 18.721], [6.065, 4.353, 19.592], [0.642, 6.81, 20.951], [2.444, 2.387, 18.983], [9.242, 4.529, 24.159], [4.86, 7.086, 18.698], [4.505, 3.162, 19.391], [2.238, 0.533, 22.574], [9.475, 10.014, 20.496], [7.629, 10.222, 16.886], [1.699, 3.902, 17.39], [2.241, 4.529, 24.159], [2.258, 0.903, 20.391], [5.743, 3.061, 22.764], [6.999, 1.557, 17.14], [3.992, 5.82, 24.526], [0.489, 1.943, 23.057], [4.006, 8.629, 24.586], [5.508, 6.045, 20.343], [2.46, 7.901, 17.061], [5.744, 4.53, 24.153], [7.499, 8.629, 24.584], [5.75, 8.313, 22.763], [0.914, 6.91, 16.17], [10.224, 4.369, 20.439], [9.242, 5.789, 22.578], [1.681, 5.052, 20.633], [10.417, 3.106, 17.944], [9.252, 9.782, 24.155], [9.253, 8.311, 22.771], [3.94, 7.155, 21.067], [1.068, 9.856, 20.022], [7.405, 9.684, 20.368], [0.504, 8.626, 24.592], [3.798, 7.814, 14.586], [8.777, 4.412, 17.032], [9.26, 2.604, 19.766], [7.495, 1.945, 23.053], [5.752, 9.779, 24.154], [7.385, 6.784, 20.908], [4.134, 1.825, 20.976], [5.747, 0.537, 22.572], [7.49, 5.822, 24.531], [7.499, 7.196, 23.058], [3.996, 0.57, 24.528], [2.24, 3.057, 22.774], [9.248, 0.536, 22.568], [2.236, 5.785, 22.576], [7.586, 5.477, 15.81], [7.6, 1.877, 20.928], [0.07, 5.009, 16.27], [3.95, 10.022, 19.972], [0.493, 5.818, 24.536], [2.251, 9.779, 24.16], [2.445, 5.448, 16.077], [9.241, 3.064, 22.766], [4.218, 0.61, 14.108], [2.968, 8.158, 19.419], [4.86, 4.118, 14.971], [4.15, 6.609, 16.387], [8.707, 5.775, 18.494], [4.071, 3.929, 17.532], [0.574, 0.205, 16.986], [7.11, 7.934, 14.239], [7.915, 2.985, 18.278], [6.932, 4.091, 14.244], [9.4, 8.219, 19.51], [8.09, 8.221, 17.763], [2.635, 2.663, 15.902], [3.674, 4.606, 20.516], [2.328, 9.422, 12.937], [0.059, 3.359, 13.976]]}, "structure_after_r2SCAN": {"cell_angstrom": [10.5, 10.5, 30.0], "elements": "Si O Si O O O O O O Si O O Si O O O Si O O O Si O O O Si O O O O O Si O Si Si Si Si Si Si O O O O O Si Si O O O Si O O Si O Si Si O O Si O Si O O O O Si O O O O O Si O O O O Hf O O O O Hf O O Hf O Hf Hf O O O O O Hf O Hf O Hf O Hf Hf Hf O Hf O Hf O Hf O Hf O O Hf O O Hf O Hf O O O O O O Hf Hf Hf Hf O O O O Hf O O O O O O O O O Hf O O Rb Bi O Bi O O Rb Rb O Bi O Bi O O O Rb", "tags": "1101011001111011100000001111101011110001110010010010100110011011100100011222211212221212111121121112121222112221121122111211122112222222111122121111111111111111", "positions_angstrom": [[3.856, 3.439, 16.27], [5.349, 1.991, 19.023], [9.562, 9.841, 6.696], [9.288, 7.974, 12.313], [8.583, 8.67, 6.088], [1.98, 4.314, 12.084], [1.588, 1.595, 12.332], [3.155, 3.699, 8.251], [9.185, 4.072, 5.991], [2.073, 5.818, 11.361], [1.844, 10.216, 10.349], [7.897, 10.339, 12.268], [7.852, 7.983, 9.848], [2.905, 9.26, 7.984], [2.7, 6.912, 12.358], [5.604, 3.061, 9.956], [3.144, 9.988, 9.406], [1.441, 1.63, 7.686], [7.373, 2.01, 6.17], [2.531, 6.176, 7.701], [7.741, 3.559, 6.622], [5.068, 5.57, 7.98], [2.299, 7.861, 5.76], [6.284, 1.317, 8.442], [1.447, 10.501, 11.902], [1.419, 2.856, 10.002], [8.91, 9.21, 10.085], [3.721, 2.444, 11.439], [5.696, 0.602, 11.053], [8.574, 0.166, 7.713], [5.378, 9.281, 11.305], [7.752, 3.458, 8.278], [2.414, 7.991, 13.574], [7.0, 2.513, 9.333], [4.676, 1.785, 10.347], [7.137, 1.229, 11.904], [7.122, 0.737, 7.186], [2.515, 6.272, 6.083], [0.587, 4.054, 7.706], [4.201, 9.085, 10.211], [6.677, 2.113, 13.089], [3.125, 5.594, 10.087], [2.121, 0.061, 5.782], [1.067, 1.28, 6.118], [9.489, 6.426, 11.642], [4.037, 5.784, 5.606], [10.129, 0.573, 5.783], [10.375, 10.354, 12.04], [3.575, 5.255, 8.535], [0.416, 9.106, 7.208], [4.932, 2.211, 16.412], [7.108, 8.424, 6.787], [0.544, 6.263, 11.035], [5.492, 5.781, 6.42], [1.964, 9.177, 6.657], [6.578, 8.346, 10.771], [5.177, 9.226, 12.82], [1.657, 3.068, 8.423], [7.347, 8.009, 8.346], [2.155, 2.84, 11.449], [8.543, 6.594, 10.273], [6.373, 9.893, 6.627], [0.987, 7.68, 14.288], [3.801, 0.982, 9.258], [9.132, 9.449, 11.673], [0.985, 2.749, 5.408], [1.237, 5.369, 5.535], [7.862, 1.943, 10.58], [6.233, 7.219, 6.154], [6.572, 4.59, 6.094], [0.334, 4.105, 6.106], [9.024, 5.347, 12.665], [8.788, 1.261, 19.231], [1.78, 8.872, 22.948], [0.017, 3.939, 24.763], [3.529, 7.759, 23.234], [5.274, 6.352, 22.749], [-0.017, 2.342, 21.117], [9.519, 8.42, 16.654], [7.033, 1.132, 24.7], [5.434, 0.892, 20.683], [3.525, 3.943, 24.761], [0.023, 1.13, 24.705], [3.522, 2.508, 23.236], [7.635, 3.13, 15.926], [0.029, 7.756, 23.241], [8.798, 6.801, 20.468], [7.021, 3.942, 24.759], [1.343, 5.867, 18.872], [5.648, 4.892, 19.802], [0.18, 7.354, 21.097], [2.027, 2.903, 19.158], [8.771, 5.092, 24.336], [4.451, 7.613, 18.868], [4.112, 3.682, 19.597], [1.767, 1.095, 22.751], [8.979, 10.522, 20.669], [7.293, 10.639, 17.126], [1.333, 4.306, 17.592], [1.771, 5.091, 24.336], [1.789, 1.426, 20.579], [5.273, 3.623, 22.941], [6.671, 1.972, 17.418], [3.521, 6.383, 24.702], [0.019, 2.505, 23.234], [3.535, 9.191, 24.763], [5.054, 6.568, 20.545], [2.127, 8.277, 17.064], [5.274, 5.093, 24.33], [7.028, 9.192, 24.76], [5.279, 8.875, 22.939], [0.615, 7.261, 16.181], [9.779, 4.924, 20.608], [8.772, 6.352, 22.755], [1.245, 5.603, 20.807], [10.01, 3.569, 18.14], [8.782, 10.344, 24.332], [8.782, 8.873, 22.947], [3.44, 7.708, 21.219], [0.588, 10.414, 20.166], [6.943, 10.202, 20.646], [0.034, 9.188, 24.768], [3.606, 7.999, 14.635], [8.441, 4.832, 17.197], [8.799, 3.142, 19.998], [7.024, 2.508, 23.23], [5.282, 10.341, 24.331], [6.939, 7.302, 21.066], [3.678, 2.357, 21.158], [5.276, 1.099, 22.749], [7.02, 6.384, 24.708], [7.029, 7.758, 23.235], [3.525, 1.132, 24.704], [1.77, 3.62, 22.951], [8.777, 1.098, 22.744], [1.765, 6.347, 22.753], [7.228, 5.772, 15.869], [7.135, 2.431, 21.118], [-0.275, 5.398, 16.382], [3.5, 10.547, 20.145], [0.023, 6.38, 24.713], [1.78, 10.341, 24.336], [2.123, 5.783, 16.225], [8.771, 3.626, 22.942], [4.149, 0.534, 14.429], [2.596, 8.679, 19.522], [4.532, 4.381, 15.115], [3.826, 6.955, 16.554], [8.349, 6.27, 18.603], [3.768, 4.305, 17.679], [0.11, 0.629, 17.219], [7.175, 8.049, 14.227], [7.492, 3.532, 18.478], [6.592, 4.284, 14.442], [8.919, 8.756, 19.598], [7.762, 8.586, 17.786], [2.286, 2.996, 16.112], [3.246, 5.142, 20.695], [2.244, 9.518, 12.887], [0.012, 3.669, 14.13]]}, "run_times": ["melt and quench of 2 cells with the learned potential PET-MAD, 64 runs (160 atoms): 1,852 to 6,949 s each on 4 vCPUs (AMD EPYC, Intel Xeon).", "r²SCAN relaxation, 125 runs (160 atoms): 99 to 931 s each on 16 vCPUs (AMD EPYC, Intel Xeon).", "HSE06 single point, 3 runs (160 atoms): 389 to 431 s each on 16 vCPUs (AMD EPYC)."]}